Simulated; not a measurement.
{"formula": "Ge4Se3S", "space_group": "Pmn2_1", "property": "infrared spectrum", "method": {"name": "r²SCAN, from the harmonic vibrations at Γ and the Born charges", "program": "dft", "known_error": "In our tests of r²SCAN on 200 measured infrared and Raman lines of 41 crystals, half of the frequencies were within 1.6% and nine in ten within 7%, soft ones worst, but no intensity was compared with a measurement."}, "notes": ["By symmetry, the optical modes are 10A2, seen in Raman spectra alone; and 13A1 + 9B1 + 13B2, seen in both Raman and infrared spectra.", "Only a few kinds of bond are examined in naming a mode's motion, so it may also stretch others.", "The lines are at their harmonic, transverse frequencies, and a negative one is imaginary. Stability away from Γ wasn't calculated. Intensities are areas, averaged over directions and for a mole of the formula as it's written. A relative one has the largest as 100, and is null where symmetry forbids the line. Brackets give the direction of the field that is absorbed. Only the main shares of the kinetic energy are given."], "caution": "Some of these results are doubtful; see the notes after them.", "values": {"infrared_active_lines": 35, "strongest_line_cm-1": null, "as_calculated_for_the_unstable_structure": {"strongest_line_cm-1": 83, "its_intensity_km_per_mol": 1520, "total_intensity_km_per_mol": 5282, "highest_polar_longitudinal_frequency_cm-1": 256, "lines": [{"frequency_cm-1": -80, "symmetry": "B1 (∥ a)", "relative_intensity": 9, "raman_active": true, "kinetic_energy": "Ge 58%, Se 22%, S 20%", "motion": "stretches Ge–Se and Ge–S"}, {"frequency_cm-1": -46, "symmetry": "A2", "relative_intensity": null, "raman_active": true, "kinetic_energy": "Ge 67%, S 19%", "motion": "stretches Ge–S and Ge–Se"}, {"frequency_cm-1": 51, "symmetry": "B1 (∥ a)", "relative_intensity": 0, "raman_active": true, "kinetic_energy": "Se 53%, Ge 47%"}, {"frequency_cm-1": 51, "symmetry": "A2", "relative_intensity": null, "raman_active": true, "kinetic_energy": "Se 53%, Ge 47%"}, {"frequency_cm-1": 53, "symmetry": "A1 (∥ c)", "relative_intensity": 0, "raman_active": true, "kinetic_energy": "Ge 52%, Se 41%"}, {"frequency_cm-1": 54, "symmetry": "B2 (∥ b)", "relative_intensity": 0, "raman_active": true, "kinetic_energy": "Ge 58%, Se 32%"}, {"frequency_cm-1": 66, "symmetry": "A2", "relative_intensity": null, "raman_active": true, "kinetic_energy": "Se 96%", "motion": "stretches Ge–Se"}, {"frequency_cm-1": 70, "symmetry": "A1 (∥ c)", "relative_intensity": 2, "raman_active": true, "kinetic_energy": "Ge 59%, Se 31%"}, {"frequency_cm-1": 73, "symmetry": "A2", "relative_intensity": null, "raman_active": true, "kinetic_energy": "Ge 97%", "motion": "stretches Ge–Se"}, {"frequency_cm-1": 75, "symmetry": "B2 (∥ b)", "relative_intensity": 0, "raman_active": true, "kinetic_energy": "Ge 50%, Se 47%"}, {"frequency_cm-1": 76, "symmetry": "A1 (∥ c)", "relative_intensity": 0, "raman_active": true, "kinetic_energy": "Ge 56%, Se 40%"}, {"frequency_cm-1": 78, "symmetry": "A2", "relative_intensity": null, "raman_active": true, "kinetic_energy": "Se 60%, Ge 28%"}, {"frequency_cm-1": 83, "symmetry": "B2 (∥ b)", "relative_intensity": 0, "raman_active": true, "kinetic_energy": "Ge 56%, Se 36%"}, {"frequency_cm-1": 83, "symmetry": "B1 (∥ a)", "relative_intensity": 100, "raman_active": true, "kinetic_energy": "Se 59%, Ge 41%", "motion": "stretches Ge–Se"}, {"frequency_cm-1": 85, "symmetry": "A2", "relative_intensity": null, "raman_active": true, "kinetic_energy": "Se 57%, Ge 40%"}, {"frequency_cm-1": 88, "symmetry": "A1 (∥ c)", "relative_intensity": 0, "raman_active": true, "kinetic_energy": "Ge 97%"}, {"frequency_cm-1": 90, "symmetry": "B2 (∥ b)", "relative_intensity": 0, "raman_active": true, "kinetic_energy": "Ge 58%, Se 38%"}, {"frequency_cm-1": 91, "symmetry": "A2", "relative_intensity": null, "raman_active": true, "kinetic_energy": "Ge 74%", "motion": "stretches Ge–Se"}, {"frequency_cm-1": 97, "symmetry": "B2 (∥ b)", "relative_intensity": 0, "raman_active": true, "kinetic_energy": "Ge 73%, Se 18%"}, {"frequency_cm-1": 97, "symmetry": "B1 (∥ a)", "relative_intensity": 3, "raman_active": true, "kinetic_energy": "Ge 62%, Se 37%"}, {"frequency_cm-1": 101, "symmetry": "A1 (∥ c)", "relative_intensity": 0, "raman_active": true, "kinetic_energy": "Ge 72%, Se 23%"}, {"frequency_cm-1": 103, "symmetry": "B1 (∥ a)", "relative_intensity": 19, "raman_active": true, "kinetic_energy": "Ge 54%, Se 44%"}, {"frequency_cm-1": 105, "symmetry": "A1 (∥ c)", "relative_intensity": 6, "raman_active": true, "kinetic_energy": "Se 69%, Ge 29%", "motion": "stretches Ge–Se"}, {"frequency_cm-1": 108, "symmetry": "B1 (∥ a)", "relative_intensity": 2, "raman_active": true, "kinetic_energy": "Ge 66%, Se 34%", "motion": "stretches Ge–Se"}, {"frequency_cm-1": 117, "symmetry": "A1 (∥ c)", "relative_intensity": 0, "raman_active": true, "kinetic_energy": "Ge 64%, Se 22%"}, {"frequency_cm-1": 118, "symmetry": "A2", "relative_intensity": null, "raman_active": true, "kinetic_energy": "Ge 49%, Se 45%", "motion": "stretches Ge–Se"}, {"frequency_cm-1": 121, "symmetry": "B2 (∥ b)", "relative_intensity": 4, "raman_active": true, "kinetic_energy": "Ge 60%, Se 32%"}, {"frequency_cm-1": 128, "symmetry": "A1 (∥ c)", "relative_intensity": 0, "raman_active": true, "kinetic_energy": "Se 97%", "motion": "stretches Ge–Se"}, {"frequency_cm-1": 139, "symmetry": "A1 (∥ c)", "relative_intensity": 19, "raman_active": true, "kinetic_energy": "Ge 47%, Se 47%", "motion": "stretches Ge–Se"}, {"frequency_cm-1": 142, "symmetry": "B2 (∥ b)", "relative_intensity": 0, "raman_active": true, "kinetic_energy": "Se 67%, Ge 33%", "motion": "stretches Ge–Se"}, {"frequency_cm-1": 144, "symmetry": "B2 (∥ b)", "relative_intensity": 46, "raman_active": true, "kinetic_energy": "Ge 50%, Se 49%", "motion": "stretches Ge–Se"}, {"frequency_cm-1": 145, "symmetry": "B1 (∥ a)", "relative_intensity": 5, "raman_active": true, "kinetic_energy": "Se 40%, Ge 40%, S 19%", "motion": "stretches Ge–Se"}, {"frequency_cm-1": 146, "symmetry": "A1 (∥ c)", "relative_intensity": 42, "raman_active": true, "kinetic_energy": "Ge 59%, Se 40%", "motion": "stretches Ge–Se"}, {"frequency_cm-1": 148, "symmetry": "B2 (∥ b)", "relative_intensity": 10, "raman_active": true, "kinetic_energy": "Se 52%, Ge 45%", "motion": "stretches Ge–Se"}, {"frequency_cm-1": 154, "symmetry": "B2 (∥ b)", "relative_intensity": 0, "raman_active": true, "kinetic_energy": "Ge 59%, Se 37%", "motion": "stretches Ge–Se"}, {"frequency_cm-1": 155, "symmetry": "A1 (∥ c)", "relative_intensity": 16, "raman_active": true, "kinetic_energy": "Ge 59%, Se 40%", "motion": "stretches Ge–Se"}, {"frequency_cm-1": 157, "symmetry": "A2", "relative_intensity": null, "raman_active": true, "kinetic_energy": "Ge 56%, Se 40%", "motion": "stretches Ge–Se"}, {"frequency_cm-1": 158, "symmetry": "B1 (∥ a)", "relative_intensity": 3, "raman_active": true, "kinetic_energy": "Ge 50%, Se 34%, S 16%", "motion": "stretches Ge–Se"}, {"frequency_cm-1": 165, "symmetry": "B2 (∥ b)", "relative_intensity": 0, "raman_active": true, "kinetic_energy": "Ge 55%, Se 44%", "motion": "stretches Ge–Se"}, {"frequency_cm-1": 170, "symmetry": "B1 (∥ a)", "relative_intensity": 7, "raman_active": true, "kinetic_energy": "S 35%, Se 34%, Ge 31%", "motion": "stretches Ge–Se"}, {"frequency_cm-1": 179, "symmetry": "A2", "relative_intensity": null, "raman_active": true, "kinetic_energy": "S 45%, Ge 36%, Se 19%"}, {"frequency_cm-1": 222, "symmetry": "A1 (∥ c)", "relative_intensity": 22, "raman_active": true, "kinetic_energy": "S 74%, Ge 22%", "motion": "stretches Ge–S"}, {"frequency_cm-1": 231, "symmetry": "B2 (∥ b)", "relative_intensity": 5, "raman_active": true, "kinetic_energy": "S 75%, Ge 24%", "motion": "stretches Ge–S"}, {"frequency_cm-1": 239, "symmetry": "A1 (∥ c)", "relative_intensity": 5, "raman_active": true, "kinetic_energy": "S 70%, Ge 29%", "motion": "stretches Ge–S"}, {"frequency_cm-1": 240, "symmetry": "B2 (∥ b)", "relative_intensity": 18, "raman_active": true, "kinetic_energy": "S 69%, Ge 28%", "motion": "stretches Ge–S"}]}}, "structure": {"cell": {"a": 11.241, "b": 5.733, "c": 5.728}, "sites": [["Ge", "2a", 0, 0.2075, 0], ["Ge", "2a", 0, 0.7789, 0.5245], ["Ge", "4b", 0.2488, 0.7232, 0.0049], ["Se", "2a", 0, 0.2253, 0.4562], ["Se", "4b", 0.2499, 0.2704, 0.9542], ["S", "2a", 0, 0.7882, 0.9498]], "relaxed_in": "r²SCAN", "starting_structure": "a calculated one from the Alexandria database"}, "ground_state": {"method": "r²SCAN", "program": "dft", "energy_above_hull_meV_per_atom": 94, "magnetic_order": "none"}, "notes_on_the_results": {"notes": ["No line or strength counts as a value, since the structure is unstable.", "The Born charges, as means over directions and each element's atoms, are 3.81 for Ge, −3.94 for Se and −3.42 for S. A line's dipole needn't follow from the mean Born charges, since their principal values run from 2.37 to 4.59 for Ge and from −4.20 to −2.43 for S.", "An imaginary frequency means that in r²SCAN the crystal would distort along that vibration. Moving the atoms along the vibration at 80i cm⁻¹ would lower the space group to Pc.", "The remaining notes are on the crystal's structure and ground state.", "At its size, the gap in r²SCAN is typically 20 to 40% too narrow, by our tests, and can be under half the real one."]}, "run_times": {"this_property": ["r²SCAN DFPT Γ-point phonons, permittivity and Born charges with their ground state (16 atoms, 64 k-points, 512-point k-mesh for the density and further k-points of its own for the field's response): 12 min on 16 vCPUs (AMD EPYC)."]}}